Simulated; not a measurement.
{"formula": "Ni(SO4)2", "space_group": "C2/m", "property": "band gap and magnetic moments under pressure", "method": {"name": "r²SCAN+U+rVV10 (U = 2.4 eV on Ni), from cells of slightly less and more volume with the shape and atoms relaxed, at 0 K", "program": "dft", "known_error": "In our tests of r²SCAN on nine mostly stiff crystals without moments, the gap's dE/d ln V was on average 1.0 eV from the measured one and its dE/dP 7 meV per GPa, though a soft crystal's error per GPa can be many times that, and those tests say nothing of a magnet's slopes."}, "notes": ["Its molecules, chains or layers are only weakly bound to one another, so the modulus, and any slope per GPa, is rough.", "The remaining notes are on the crystal's structure and ground state.", "In our tests on oxides, the gap in r²SCAN with a U missed measured ones by 0.5 eV on average, and was about as often too wide as too narrow.", "r²SCAN+U+rVV10 can choose the wrong magnetic order, or give one to a crystal that really has none."], "caution": "The crystal's structure or ground state is in some doubt; see the notes after the results.", "values": {"gap_slope_with_pressure_meV_per_GPa": 127, "gap_slope_with_log_volume_eV": -1.91, "least_direct_gap_slope_with_log_volume_eV": -2.53, "log_moment_slope_with_log_volume": 3.66, "hydrostatic_bulk_modulus_GPa": 15.0}, "structure": {"cell": {"a": 9.042, "b": 6.762, "c": 4.443, "beta": 98.87}, "sites": [["Ni", "2a", 0, 0, 0], ["S", "4i", 0.195, 0, 0.6549], ["O", "4i", 0.1707, 0, 0.3143], ["O", "4i", 0.353, 0, 0.7486], ["O", "8j", 0.1108, 0.1691, 0.7772]], "relaxed_in": "r²SCAN+U+rVV10 (U = 2.4 eV on Ni)", "starting_structure": "a calculated one from the Alexandria database"}, "ground_state": {"method": "r²SCAN+U+rVV10", "program": "dft", "energy_above_hull_meV_per_atom": 189, "band_gap_eV": 0.61, "magnetic_order": "ferrimagnetic", "kind_of_order_is_decided_in_this_method": false}, "notes_on_the_results": {"notes": ["With 2% less and more volume (steps of 0.02 in ln V), and the shape and atoms relaxed, in the same magnetic order, the pressure changes by +0.33 and −0.27 GPa, which is a bulk modulus of 15.0 GPa. Each 1% of volume changes a by 0.51%, b by 0.38% and c by 0.10%, and the angles too.", "The r²SCAN+U+rVV10 gap changes by +42 meV when squeezed and by −34 meV when stretched, so dE/d ln V is −1.91 eV and dE/dP is 127.4 meV per GPa.", "The least direct gap changes by +55 meV when squeezed and by −46 meV when stretched, so its dE/d ln V is −2.53 eV and its dE/dP is 168.7 meV per GPa.", "The integral of the spin density's size, which is 0.13 μB per atom, changes by −7.94% when squeezed and by +6.72% when stretched, so d ln m/d ln V is 3.66.", "The remaining notes are on the crystal's structure and ground state.", "The crystal's relaxation moved far from the starting structure.", "The magnetic order is undecided, since the lowest states are too close to rank with confidence."]}, "run_times": {"this_property": ["r²SCAN+U+rVV10 relaxation in a fixed cell, 9 runs (11 atoms, 288 k-points, spin-polarised): from 9 s (1 step) to 41 s (6 steps) on 16 vCPUs (AMD EPYC), summing to 3.8 min.", "r²SCAN+U+rVV10 single point with band energies, 3 runs (11 atoms, 288 k-points, spin-polarised): from 13 s (bands at 81 k-points) to 15 s (bands at 79 k-points) on 16 vCPUs (AMD EPYC), summing to 42 s.", "Together these used 71 vCPU-minutes."]}}